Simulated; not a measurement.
{"formula": "SrFe3(P2O7)2", "space_group": "P2_1/c", "property": "Bader charges", "method": {"name": "r²SCAN+U (U = 2.5 eV on Fe), with Bader's analysis of the density", "program": "our DFT code", "known_error": "In our tests on over 100 crystals, our DFT code's and VASP's mean charges of an element differed by 0.01 e in the median, and by about 0.3 e at most, in perchlorates, where our DFT code's match a calculation with all the electrons."}, "notes": ["Sites are numbered by element in the order of the structure's list, and are given only where an element's atoms differ by 0.05 e or more.", "A Bader charge is not an oxidation state: in a salt it's usually smaller, and in an alloy it also counts how the atoms share the space.", "Our own script averages the atoms' charges, and gives any maximum of the density on a bond between two like atoms of a non-metal or metalloid to those atoms.", "The remaining notes are on the crystal's structure and ground state.", "In our tests on oxides, the gap in r²SCAN with a U missed measured ones by 0.5 eV on average, and was about as often too wide as too narrow.", "r²SCAN+U can choose the wrong magnetic order, or give one to a crystal that really has none."], "structure": {"cell": {"a": 7.569, "b": 7.756, "c": 9.605, "beta": 112.14}, "sites": [["Sr", "2a", 0, 0, 0], ["Fe", "2b", 0.5, 0, 0], ["Fe", "4e", 0.3104, 0.1236, 0.4715], ["P", "4e", 0.1026, 0.0544, 0.7033], ["P", "4e", 0.3875, 0.7048, 0.1932], ["O", "4e", 0.0971, 0.5108, 0.8049], ["O", "4e", 0.1171, 0.1789, 0.5876], ["O", "4e", 0.184, 0.6302, 0.1794], ["O", "4e", 0.2245, 0.1116, 0.865], ["O", "4e", 0.3416, 0.6246, 0.6099], ["O", "4e", 0.4713, 0.578, 0.1141], ["O", "4e", 0.5002, 0.7163, 0.3618]], "relaxed_in": "r²SCAN+U (U = 2.5 eV on Fe)", "starting_structure": "a calculated one from the Materials Project"}, "values": {"mean_charges_e": {"Sr": 1.72, "Fe": 1.55, "P": 3.88, "O": -1.56}, "charges_of_unlike_sites_e": {"O1": -1.55, "O2": -1.56, "O3": -1.62, "O4": -1.57, "O5": -1.56, "O6": -1.54, "O7": -1.54}, "mean_basin_volumes_Å3": {"Sr": 17.3, "Fe": 9.7, "P": 2.8, "O": 14.5}}, "ground_state": {"method": "r²SCAN+U", "program": "our DFT code", "energy_above_hull_meV_per_atom": 0, "magnetic_order": "antiferromagnetic"}, "run_times": {"this_property": ["Our DFT code, r²SCAN+U single point with Bader charges (44 atoms, 80 k-points, spin-polarised): 3.3 min on 16 vCPUs (AMD EPYC)."]}}